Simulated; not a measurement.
{"series": "Cu(CF3C(O)CC(CF3)O)(cod)* (cod is 1,5-cyclooctadiene, C8H12), on the clean faces of conductors", "what_changes": "the face", "about": "These values are gathered from the members' own records, and the series may have further members that aren't given here. A pair of members is compared in the methods that have both. The methods disagree on it if two put it in opposite orders, each by more than any stated margin, and it's otherwise too close to tell if one is within that margin. Signs are counted likewise. A percentage is null where the mean size is within the margin. Agreement between methods doesn't show that they're right.", "quantities": [{"quantity": "the energy of Cu(solid) + 13 CH4(g) + 2 H2O(g) + 6 HF(g) → Cu(CF3C(O)CC(CF3)O)(cod)* + 25 H2(g), in eV", "methods_and_checks": ["Plane-wave PAW DFT. rev-vdW-DF2 made the structures and vibrations, from starts that learned potentials proposed, and r²SCAN+rVV10, optB88-vdW and RPBE are single points on those structures. optB88-vdW is close kin to rev-vdW-DF2, so their agreement shows little, and RPBE has no dispersion, so it binds large fragments too weakly. A star marks what is adsorbed. Each fragment is alone in its cell on a clean face, where a film that grows is crowded and rough. Energies are electronic, with no zero-point energy unless they say so. Against 9 binding energies of H, O and small molecules on Ru, Rh and Ir, derived from measurements, the mean absolute error was 0.33 eV (29% of the mean size) in rev-vdW-DF2, 0.49 (43%) in r²SCAN+rVV10, 0.33 (29%) in optB88-vdW and 0.29 (25%) in RPBE. In rev-vdW-DF2, all of them were too strong. RPBE's error is mostly that of NH₃ and two alkanes, which it binds too weakly or not at all. In rev-vdW-DF2, 7 differences between them of over 0.2 eV (0.61 on average) were 25% off, and 100% had the right sign. So rev-vdW-DF2 missed our pass mark (0.2 eV and 25%, with differences under 50% off and 85% right in sign). Trends between faces are barely tested. No measured case had a halogen, a precursor or a large ligand, or was on Mo or a compound. In all 26 whole reactions that were checked against tabulated enthalpies (of metal halides, carbonyls and RuO₄), all four methods put the way from the gaseous precursor to the film too far uphill, by a mean 1.6 to 1.9 eV a molecule (47% to 57% of the mean size). Their spread doesn't show this error, and how it's shared among the steps is unknown."], "members": [{"member": "Cu(111)", "note": "In DFT 4 of its 5 starts didn't stay whole, and the lowest of those became Cu(cod)* + CF3C(O)CC(CF3)O*, so this minimum may be a high and short-lived one, whose energy is no guide to how strongly the face binds it.", "rev-vdW-DF2": 17.44, "r²SCAN+rVV10": 18.63, "optB88-vdW": 16.79, "RPBE": 22.79}, {"member": "η₂-CuAl(001)", "note": "In DFT 1 of its 4 starts didn't stay whole, and the lowest of those became Cu(cod)* + CF3C(O)CC(CF3)O*, so this minimum may be a high and short-lived one, whose energy is no guide to how strongly the face binds it.", "rev-vdW-DF2": 15.69, "r²SCAN+rVV10": 17.31, "optB88-vdW": 14.97, "RPBE": 20.56}, {"member": "θ-CuAl₂(001)", "note": "In DFT 1 of its 6 starts didn't stay whole, and the lowest of those became Cu(cod)* + CF3C(O)CC(CF3)O*, so this minimum may be a high and short-lived one, whose energy is no guide to how strongly the face binds it.", "rev-vdW-DF2": 15.1, "r²SCAN+rVV10": 16.52, "optB88-vdW": 14.4, "RPBE": 20.78}, {"member": "θ-CuAl₂(101)", "note": "In DFT 1 of its 5 starts didn't stay whole, and the lowest of those became Cu(cod)* + CF3C(O)CC(CF3)O*, so this minimum may be a high and short-lived one, whose energy is no guide to how strongly the face binds it.", "rev-vdW-DF2": 16.52, "r²SCAN+rVV10": 18.13, "optB88-vdW": 15.88, "RPBE": 21.57}], "agreement": {"margin": 0.05, "all methods but RPBE": {"on_each_member's_sign": {"agree": 4, "disagree": 0}, "on_each_pair's_order": {"agree": 6, "disagree": 0}}, "all methods": {"on_each_member's_sign": {"agree": 4, "disagree": 0}, "on_each_pair's_order": {"agree": 5, "disagree": 1}}, "r²SCAN+rVV10 against rev-vdW-DF2": {"on_each_member's_sign": {"agree": 4, "disagree": 0}, "on_each_pair's_order": {"agree": 6, "disagree": 0}, "mean_difference": 1.46, "mean_absolute_difference_as_percent_of_the_mean_size": 9.0, "mean_absolute_difference_in_changes_between_members_as_percent_of_their_mean_size": 18.9}, "optB88-vdW against rev-vdW-DF2": {"on_each_member's_sign": {"agree": 4, "disagree": 0}, "on_each_pair's_order": {"agree": 6, "disagree": 0}, "mean_difference": -0.677, "mean_absolute_difference_as_percent_of_the_mean_size": 4.2, "mean_absolute_difference_in_changes_between_members_as_percent_of_their_mean_size": 3.7}, "RPBE against rev-vdW-DF2": {"on_each_member's_sign": {"agree": 4, "disagree": 0}, "on_each_pair's_order": {"agree": 5, "disagree": 1}, "mean_difference": 5.24, "mean_absolute_difference_as_percent_of_the_mean_size": 32.4, "mean_absolute_difference_in_changes_between_members_as_percent_of_their_mean_size": 34.8}}}]}